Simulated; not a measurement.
{"formula": "K2SrThTe4", "space_group": "P2/m", "property": "Bader charges", "method": {"name": "r²SCAN+rVV10, with Bader's analysis of the density", "program": "our DFT code", "known_error": "In our tests on over 100 crystals, our DFT code's and VASP's mean charges of an element differed by 0.01 e in the median, and by about 0.3 e at most, in perchlorates, where our DFT code's match a calculation with all the electrons."}, "notes": ["Sites are numbered by element in the order of the structure's list, and are given only where an element's atoms differ by 0.05 e or more.", "A Bader charge is not an oxidation state: in a salt it's usually smaller, and in an alloy it also counts how the atoms share the space.", "Our own script averages the atoms' charges, and gives any maximum of the density on a bond between two like atoms of a non-metal or metalloid to those atoms.", "The values leave out spin–orbit coupling.", "The remaining notes are on the crystal's structure and ground state.", "The gap in r²SCAN+rVV10 is typically 20 to 30% too narrow, by our tests.", "With spin–orbit coupling a gap in r²SCAN+rVV10 is usually too narrow, so it needn't be nearer the real one than the gap without."], "structure": {"cell": {"a": 8.111, "b": 4.674, "c": 8.499, "beta": 108.22}, "sites": [["K", "1a", 0, 0, 0], ["K", "1e", 0.5, 0.5, 0], ["Sr", "1f", 0, 0.5, 0.5], ["Th", "1g", 0.5, 0, 0.5], ["Te", "2m", 0.2577, 0, 0.7208], ["Te", "2n", 0.2741, 0.5, 0.2818]], "relaxed_in": "r²SCAN+rVV10", "starting_structure": "a calculated one from the Alexandria database"}, "values": {"mean_charges_e": {"K": 0.8, "Sr": 1.47, "Th": 2.09, "Te": -1.29}, "charges_of_unlike_sites_e": {"Te1": -1.32, "Te2": -1.26}, "mean_basin_volumes_Å3": {"K": 22.7, "Sr": 20.4, "Th": 24.4, "Te": 53.9}}, "ground_state": {"method": "r²SCAN+rVV10", "program": "our DFT code", "energy_above_hull_meV_per_atom": 9, "magnetic_order": "none"}, "run_times": {"this_property": ["Our DFT code, r²SCAN+rVV10 single point with Bader charges (8 atoms, 120 k-points): 39 s on 4 vCPUs (Intel Xeon)."]}}